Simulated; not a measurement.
{"formula": "BaP3", "space_group": "P2_1/c", "property": "spin–orbit splittings at the band edges", "method": {"name": "r²SCAN with spin–orbit coupling", "program": "dft", "known_error": "In our tests on 11 semiconductors with no atom heavier than tellurium, r²SCAN's split-off energies were typically 5% under the measured ones (in Carrier and Wei, arXiv:cond-mat/0403409), while its gaps are usually too narrow, and its spin splittings have had only one test against measurement (Sakano et al., arXiv:1205.3005)."}, "notes": ["The bands, and so the gap, were made self-consistent with spin–orbit coupling, with no atom moved.", "The crystal has an inversion, which with time reversal keeps every level twofold, so no band's spins are split.", "Coordinates of k are in the reciprocal axes of the conventional cell.", "The remaining notes are on the crystal's structure and ground state.", "A real form can lie above another if it is made at high pressure or temperature. DFT can also misrank two forms, as r²SCAN puts rutile above anatase, and hcp Co above bcc.", "The gap in r²SCAN+rVV10 is typically 20 to 30% too narrow, by our tests."], "structure": {"cell": {"a": 6.501, "b": 7.761, "c": 8.189, "beta": 104.83}, "sites": [["Ba", "4e", 0.1891, 0.1131, 0.3027], ["P", "4e", 0.1967, 0.7284, 0.5421], ["P", "4e", 0.3102, 0.5396, 0.1865], ["P", "4e", 0.4612, 0.6311, 0.4443]], "relaxed_in": "r²SCAN+rVV10", "starting_structure": "a calculated one from the Materials Project"}, "values": {"r²SCAN_gap_without_the_coupling_eV": 1.62, "r²SCAN_gap_with_the_coupling_eV": 1.62, "valence_top_at": "near k = (0.5, 0.44, 0)", "conduction_bottom_at": "near k = (0.5, 0.18, 0)", "valence_spin_splitting_meV": 0, "valence_spin_splitting_coefficient_α_eV_Å": 0, "conduction_spin_splitting_meV": 0, "conduction_spin_splitting_coefficient_α_eV_Å": 0}, "ground_state": {"method": "r²SCAN+rVV10", "program": "dft", "energy_above_hull_meV_per_atom": 12, "magnetic_order": "none"}, "notes_on_the_results": {"notes": ["Without the coupling, neither edge is a threefold level that lies clear of the other bands, so no split-off energy is given.", "The remaining notes are on the crystal's structure and ground state.", "The crystal lies 12 meV per atom above another structure of this formula, one from the Materials Project in space group C2/m."]}, "run_times": {"this_property": ["r²SCAN single point (16 atoms, 24 k-points): 7 s on 4 vCPUs (Intel Xeon).", "r²SCAN single point (16 atoms, 96 k-points): 4 s on 16 vCPUs (AMD EPYC).", "r²SCAN single point with band energies, 3 runs (16 atoms, 24 k-points): from 9 s (bands at 37 k-points) to 15 s (bands at 97 k-points) on 16 vCPUs, summing to 39 s.", "r²SCAN+SOC single point with band energies (16 atoms, 24 k-points, with a search for the band edges): 10 min on 16 vCPUs (AMD EPYC).", "Together these used 2.9 vCPU-hours."]}}